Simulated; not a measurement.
{"material": "Mo(110) on Si-ended W₅Si₃(110) (W₅Si₃ structure)", "family": "metal films on ceramics with which they would react", "design": {"metal": "Mo(110)", "substrate": "W5Si3(110):Si"}, "interface": "Mo(110) on Si-ended W₅Si₃(110) (W₅Si₃ structure)", "metal_structure": "bcc", "model": "A clean film on a clean face, at 0 K. It is strained to a common cell with at least six of its atoms to a layer, and never to a smaller one or a multiple of that, even where the two lattices match, so it usually meets the face at many different sites. The work of adhesion is the work to part them, or twice the metal's surface energy if that is less. The contact angle follows from it by the Young–Dupré equation.", "method": "r²SCAN+rVV10 with PAW at 450 eV, in the DFT code. The learned potential PET-MAD searched for the face's reconstruction and the film's placing, and DFT relaxed the lowest that it found, with the ceramic's lower half held and the film's outer layers rigid. There is no dipole correction. Each material's crystal and surface energy, and an insulator's band edges, were calculated once beforehand, and aren't among this design's timed runs.", "check_against_measurements": {"summary": "This method failed its check. On 45 pairs that would react, changes in the work of adhesion were 1.3 J/m² from those of liquid drops, mostly read at second hand, where 0.45 was allowed and predicting none gives 0.94. Under half of the large changes had the right sign. The drops' works were divided by 0.78, for temperature. A real drop lies on the products of its reaction, while this film lies on the unreacted crystal. The angle was not scored, and the height and any barrier are unchecked.", "properties": {}}, "warnings": ["This face's ending names its highest atoms, or an ionic crystal's highest cation, which needn't make up its whole outer plane."], "work_of_adhesion_J_per_m2": 4.26, "work_to_part_J_per_m2": 4.26, "work_to_part_before_sides_relax_J_per_m2": 4.81, "work_to_part_by_PET_MAD_J_per_m2": 3.38, "given_back_as_sides_relax_J_per_m2": {"film": 0.35, "ceramic": 0.2}, "contact_angle_degrees": 75, "metal_surface_energy_J_per_m2": 3.37, "ceramic_surface_energy_mean_of_both_faces_J_per_m2": 2.75, "first_layer_above_highest_ceramic_atom_angstrom": 1.82, "first_layer_to_nearest_ceramic_atom": {"Mo–W": {"least_angstrom": 2.72, "mean_angstrom": 3.17, "film_atoms": 14, "film_atoms_near_the_least": 7, "near_means_within_angstrom": 0.35}, "Mo–Si": {"least_angstrom": 2.43, "mean_angstrom": 2.57, "film_atoms": 14, "film_atoms_near_the_least": 13, "near_means_within_angstrom": 0.35}}, "in_the_top_angstrom_of_a_cell_of_the_bare_face": "3 Si", "area_angstrom2": 100.4, "film_principal_strains": [0.0661, -0.0372], "angle_as_laid_between_film_shortest_in_plane_bond_and_face_shortest_repeat_degrees": 10.4, "k_mesh": [3, 3, 1], "crystals": ["W₅Si₃ is indexed in I4/mcm, with a = 9.601 Å, c = 4.930 Å, as DFT relaxed it. It started from the Materials Project's entry mp-31219, which PET-MAD relaxed first."], "structure_relaxed_by_PET_MAD": {"cell_angstrom": [[-8.905, -4.634, 0.0], [3.857, -9.269, 0.0], [0.0, 0.0, 32.017]], "elements": ["W", "W", "W", "W", "W", "W", "Si", "Si", "Si", "W", "W", "W", "W", "W", "W", "Si", "Si", "Si", "Si", "Si", "Si", "W", "W", "W", "W", "W", "W", "W", "W", "W", "W", "W", "W", "Si", "Si", "Si", "W", "W", "W", "W", "W", "W", "Si", "Si", "Si", "Si", "Si", "Si", "W", "W", "W", "W", "W", "W", "Si", "Si", "Si", "W", "W", "W", "W", "W", "W", "Si", "Si", "Si", "Si", "Si", "Si", "W", "W", "W", "W", "W", "W", "W", "W", "W", "W", "W", "W", "Si", "Si", "Si", "W", "W", "W", "W", "W", "W", "Si", "Si", "Si", "Si", "Si", "Si", "Mo", "Mo", "Mo", "Mo", "Mo", "Mo", "Mo", "Mo", "Mo", "Mo", "Mo", "Mo", "Mo", "Mo", "Mo", "Mo", "Mo", "Mo", "Mo", "Mo", "Mo", "Mo", "Mo", "Mo", "Mo", "Mo", "Mo", "Mo", "Mo", "Mo", "Mo", "Mo", "Mo", "Mo", "Mo", "Mo", "Mo", "Mo", "Mo", "Mo", "Mo", "Mo", "Mo", "Mo", "Mo", "Mo", "Mo", "Mo", "Mo", "Mo", "Mo", "Mo", "Mo", "Mo", "Mo", "Mo"], "positions_angstrom": [[-6.928, -5.353, 5.769], [-1.389, -9.987, 5.769], [0.294, -5.353, 5.769], [-4.504, -6.233, 5.77], [-2.821, -1.599, 5.77], [-6.187, -10.868, 5.77], [-6.556, -8.111, 5.5], [-4.874, -3.477, 5.5], [0.666, -8.111, 5.5], [-4.29, -8.934, 6.568], [-2.607, -4.3, 6.568], [2.932, -8.934, 6.568], [0.084, -2.654, 6.569], [-3.282, -11.923, 6.569], [-1.599, -7.289, 6.569], [-7.876, -5.01, 7.984], [-2.336, -9.644, 7.984], [-0.653, -5.01, 7.984], [-3.552, -6.577, 7.984], [-1.869, -1.943, 7.984], [-5.235, -11.211, 7.984], [-6.137, -6.959, 7.965], [-4.454, -2.325, 7.965], [1.085, -6.959, 7.965], [-6.973, -9.26, 7.967], [-5.29, -4.625, 7.967], [0.249, -9.26, 7.967], [0.112, -2.663, 9.3], [-3.254, -11.932, 9.3], [-1.571, -7.298, 9.3], [-4.318, -8.922, 9.299], [-2.635, -4.288, 9.299], [2.904, -8.922, 9.299], [-6.556, -8.109, 10.248], [-4.873, -3.475, 10.248], [0.667, -8.109, 10.248], [-4.427, -6.26, 10.334], [-2.744, -1.626, 10.334], [-6.11, -10.895, 10.334], [-7.002, -5.326, 10.335], [-1.463, -9.96, 10.335], [0.22, -5.326, 10.335], [-2.104, -5.793, 11.352], [-0.421, -1.159, 11.352], [-3.786, -10.427, 11.352], [-2.945, -8.11, 11.352], [-1.262, -3.476, 11.352], [-4.628, -12.744, 11.352], [1.075, -3.011, 12.384], [-2.301, -12.284, 12.37], [-0.61, -7.645, 12.368], [-5.28, -8.582, 12.38], [-3.593, -3.936, 12.353], [1.947, -8.568, 12.385], [-5.723, -5.816, 12.486], [-0.173, -10.411, 12.481], [1.512, -5.794, 12.498], [-3.46, -6.618, 13.369], [-1.774, -1.958, 13.373], [-5.152, -11.251, 13.39], [-7.965, -4.978, 13.387], [-2.437, -9.613, 13.377], [-0.728, -4.971, 13.372], [0.212, -2.678, 14.798], [-3.169, -11.986, 14.785], [-1.46, -7.328, 14.756], [-4.437, -8.919, 14.784], [-2.71, -4.246, 14.708], [2.811, -8.895, 14.808], [1.91, -4.634, 14.833], [-5.278, -4.648, 14.766], [0.232, -9.266, 14.812], [-6.114, -6.959, 14.83], [-0.606, -11.577, 14.758], [1.086, -6.945, 14.823], [-7.858, -5.014, 16.113], [-2.383, -9.657, 16.04], [-0.694, -4.956, 16.078], [-3.496, -6.618, 16.024], [-1.861, -1.918, 16.078], [-5.24, -11.249, 16.125], [-5.615, -5.783, 17.37], [-0.242, -10.456, 17.312], [1.467, -5.775, 17.414], [-5.305, -8.628, 17.242], [-3.593, -3.9, 17.033], [1.806, -8.541, 17.255], [1.175, -2.968, 17.25], [-2.224, -12.388, 17.206], [-0.637, -7.585, 17.189], [-2.958, -8.137, 18.017], [-1.223, -3.43, 18.055], [-4.675, -12.784, 18.048], [-2.188, -5.689, 18.054], [-0.46, -1.132, 18.03], [-3.698, -10.526, 18.05], [-4.833, -16.344, 19.993], [-6.2, -18.58, 20.173], [-6.477, -13.78, 19.948], [-7.961, -16.106, 19.664], [-9.329, -18.526, 19.602], [-10.658, -20.881, 19.759], [-3.135, -18.506, 19.774], [-8.265, -11.573, 19.725], [-9.602, -13.9, 19.725], [-11.089, -16.199, 19.874], [-3.383, -13.995, 19.797], [-7.431, -20.885, 20.113], [-12.841, -13.796, 20.057], [-5.279, -11.451, 20.018], [-3.27, -16.224, 22.066], [-4.626, -18.564, 22.127], [-4.988, -13.902, 22.062], [-6.414, -16.165, 22.071], [-7.781, -18.486, 22.095], [-9.114, -20.79, 22.108], [-5.433, -9.202, 22.122], [-6.766, -11.541, 22.087], [-8.122, -13.875, 22.01], [-9.455, -16.228, 21.96], [-10.832, -18.528, 21.993], [-9.805, -11.638, 22.135], [-11.182, -13.927, 22.111], [-12.563, -16.219, 22.061], [-4.831, -16.204, 24.295], [-6.188, -18.521, 24.295], [-6.569, -13.887, 24.295], [-7.926, -16.204, 24.295], [-9.284, -18.521, 24.295], [-10.641, -20.838, 24.295], [-3.093, -18.521, 24.295], [-8.307, -11.57, 24.295], [-9.664, -13.887, 24.295], [-11.022, -16.204, 24.295], [-3.474, -13.887, 24.295], [-7.546, -20.838, 24.295], [-12.76, -13.887, 24.295], [-5.212, -11.57, 24.295], [-3.283, -16.204, 26.518], [-4.64, -18.521, 26.518], [-5.021, -13.887, 26.518], [-6.378, -16.204, 26.518], [-7.736, -18.521, 26.518], [-9.093, -20.838, 26.518], [-5.402, -9.252, 26.518], [-6.759, -11.57, 26.518], [-8.116, -13.887, 26.518], [-9.474, -16.204, 26.518], [-10.831, -18.521, 26.518], [-9.854, -11.57, 26.518], [-11.212, -13.887, 26.518], [-12.569, -16.204, 26.518]]}, "structure_relaxed_by_DFT": {"cell_angstrom": [[-8.905, -4.634, 0.0], [3.857, -9.269, 0.0], [0.0, 0.0, 32.017]], "elements": ["W", "W", "W", "W", "W", "W", "Si", "Si", "Si", "W", "W", "W", "W", "W", "W", "Si", "Si", "Si", "Si", "Si", "Si", "W", "W", "W", "W", "W", "W", "W", "W", "W", "W", "W", "W", "Si", "Si", "Si", "W", "W", "W", "W", "W", "W", "Si", "Si", "Si", "Si", "Si", "Si", "W", "W", "W", "W", "W", "W", "Si", "Si", "Si", "W", "W", "W", "W", "W", "W", "Si", "Si", "Si", "Si", "Si", "Si", "W", "W", "W", "W", "W", "W", "W", "W", "W", "W", "W", "W", "Si", "Si", "Si", "W", "W", "W", "W", "W", "W", "Si", "Si", "Si", "Si", "Si", "Si", "Mo", "Mo", "Mo", "Mo", "Mo", "Mo", "Mo", "Mo", "Mo", "Mo", "Mo", "Mo", "Mo", "Mo", "Mo", "Mo", "Mo", "Mo", "Mo", "Mo", "Mo", "Mo", "Mo", "Mo", "Mo", "Mo", "Mo", "Mo", "Mo", "Mo", "Mo", "Mo", "Mo", "Mo", "Mo", "Mo", "Mo", "Mo", "Mo", "Mo", "Mo", "Mo", "Mo", "Mo", "Mo", "Mo", "Mo", "Mo", "Mo", "Mo", "Mo", "Mo", "Mo", "Mo", "Mo", "Mo"], "positions_angstrom": [[-6.928, -5.353, 5.769], [-1.389, -9.987, 5.769], [0.294, -5.353, 5.769], [-4.504, -6.233, 5.77], [-2.821, -1.599, 5.77], [-6.187, -10.868, 5.77], [-6.556, -8.111, 5.5], [-4.874, -3.477, 5.5], [0.666, -8.111, 5.5], [-4.29, -8.934, 6.568], [-2.607, -4.3, 6.568], [2.932, -8.934, 6.568], [0.084, -2.654, 6.569], [-3.282, -11.923, 6.569], [-1.599, -7.289, 6.569], [-7.876, -5.01, 7.984], [-2.336, -9.644, 7.984], [-0.653, -5.01, 7.984], [-3.552, -6.577, 7.984], [-1.869, -1.943, 7.984], [-5.235, -11.211, 7.984], [-6.137, -6.959, 7.965], [-4.454, -2.325, 7.965], [1.085, -6.959, 7.965], [-6.973, -9.26, 7.967], [-5.29, -4.625, 7.967], [0.249, -9.26, 7.967], [0.112, -2.663, 9.3], [-3.254, -11.932, 9.3], [-1.571, -7.298, 9.3], [-4.318, -8.922, 9.299], [-2.635, -4.288, 9.299], [2.904, -8.922, 9.299], [-6.556, -8.109, 10.248], [-4.873, -3.475, 10.248], [0.667, -8.109, 10.248], [-4.427, -6.26, 10.334], [-2.744, -1.626, 10.334], [-6.11, -10.895, 10.334], [-7.002, -5.326, 10.335], [-1.463, -9.96, 10.335], [0.22, -5.326, 10.335], [-2.104, -5.793, 11.352], [-0.421, -1.159, 11.352], [-3.786, -10.427, 11.352], [-2.945, -8.11, 11.352], [-1.262, -3.476, 11.352], [-4.628, -12.744, 11.352], [1.069, -3.008, 12.383], [-2.309, -12.282, 12.365], [-0.617, -7.643, 12.371], [-5.278, -8.584, 12.379], [-3.591, -3.941, 12.352], [1.948, -8.572, 12.382], [-5.726, -5.811, 12.477], [-0.168, -10.406, 12.473], [1.515, -5.79, 12.492], [-3.473, -6.613, 13.346], [-1.778, -1.964, 13.356], [-5.156, -11.247, 13.375], [-7.964, -4.978, 13.367], [-2.429, -9.613, 13.352], [-0.724, -4.979, 13.358], [0.206, -2.687, 14.777], [-3.176, -11.974, 14.762], [-1.48, -7.322, 14.741], [-4.421, -8.914, 14.767], [-2.707, -4.257, 14.696], [2.814, -8.887, 14.781], [1.918, -4.642, 14.819], [-5.285, -4.65, 14.752], [0.229, -9.27, 14.796], [-6.12, -6.954, 14.8], [-0.602, -11.577, 14.732], [1.079, -6.941, 14.806], [-7.861, -5.011, 16.078], [-2.368, -9.673, 16.029], [-0.68, -4.959, 16.076], [-3.524, -6.605, 16.01], [-1.867, -1.909, 16.043], [-5.248, -11.251, 16.117], [-5.647, -5.788, 17.335], [-0.234, -10.461, 17.313], [1.466, -5.777, 17.36], [-5.307, -8.623, 17.201], [-3.602, -3.893, 17.006], [1.794, -8.542, 17.214], [1.182, -2.985, 17.217], [-2.216, -12.37, 17.163], [-0.632, -7.612, 17.143], [-2.954, -8.138, 17.974], [-1.244, -3.403, 17.999], [-4.67, -12.796, 18.004], [-2.206, -5.701, 18.013], [-0.456, -1.131, 17.963], [-3.691, -10.513, 18.007], [-4.806, -16.308, 19.939], [-6.17, -18.571, 20.095], [-6.479, -13.807, 19.898], [-7.959, -16.139, 19.697], [-9.307, -18.491, 19.553], [-10.643, -20.849, 19.728], [-3.112, -18.501, 19.728], [-8.25, -11.581, 19.689], [-9.588, -13.904, 19.723], [-11.058, -16.174, 19.814], [-3.373, -13.953, 19.792], [-7.421, -20.883, 20.072], [-12.849, -13.782, 20.009], [-5.26, -11.457, 19.973], [-3.246, -16.203, 22.024], [-4.6, -18.536, 22.071], [-4.982, -13.902, 22.036], [-6.391, -16.166, 22.038], [-7.753, -18.492, 22.04], [-9.098, -20.794, 22.056], [-5.424, -9.215, 22.086], [-6.756, -11.556, 22.032], [-8.112, -13.877, 21.983], [-9.442, -16.22, 21.95], [-10.818, -18.51, 21.968], [-9.79, -11.602, 22.091], [-11.169, -13.91, 22.063], [-12.554, -16.194, 22.028], [-4.815, -16.198, 24.23], [-6.172, -18.515, 24.23], [-6.553, -13.88, 24.23], [-7.91, -16.198, 24.23], [-9.267, -18.515, 24.23], [-10.625, -20.832, 24.23], [-3.077, -18.515, 24.23], [-8.291, -11.563, 24.23], [-9.648, -13.88, 24.23], [-11.005, -16.198, 24.23], [-3.457, -13.88, 24.23], [-7.529, -20.832, 24.23], [-12.743, -13.88, 24.23], [-5.195, -11.563, 24.23], [-3.267, -16.198, 26.453], [-4.624, -18.515, 26.453], [-5.005, -13.88, 26.453], [-6.362, -16.198, 26.453], [-7.72, -18.515, 26.453], [-9.077, -20.832, 26.453], [-5.386, -9.246, 26.453], [-6.743, -11.563, 26.453], [-8.1, -13.88, 26.453], [-9.458, -16.198, 26.453], [-10.815, -18.515, 26.453], [-9.838, -11.563, 26.453], [-11.196, -13.88, 26.453], [-12.553, -16.198, 26.453]]}, "notes_on_the_results": {"warnings": ["By PET-MAD's energies of known phases, these two would react, by 0.14 eV an atom. This is their contact before any new phase has grown."]}, "run_times": ["search of a film's placings with PET-MAD (152 atoms): 71 s on 16 vCPUs (AMD EPYC).", "r²SCAN+rVV10 relaxation of a slab, 5 runs (56 to 152 atoms): 34 to 706 s each on 16 vCPUs (AMD EPYC, Intel Xeon)."]}